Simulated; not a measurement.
{"formula": "Ti4Ru5Zn", "space_group": "P4/mmm", "property": "electric field gradients and quadrupole couplings", "method": {"name": "r²SCAN", "program": "dft", "known_error": "In our tests on 74 crystals, 83 quadrupole couplings of various elements lay typically 10% from the measured ones, and within 25% four times in five, though small ones can be far off."}, "notes": ["The gradients are for atoms at rest. Vzz is the tensor's principal value of largest size. A coupling is the size of eQVzz/h, for the isotope's tabulated quadrupole moment Q (Stone, IAEA, INDC(NDS)-0833, 2021). A site's number counts its element's sites in the structure's order."], "caution": "Some of these results are doubtful; see the notes after them.", "structure": {"cell": {"a": 3.066, "c": 15.115}, "sites": [["Ti", "2g", 0, 0, 0.1028], ["Ti", "2g", 0, 0, 0.308], ["Ru", "1c", 0.5, 0.5, 0], ["Ru", "2h", 0.5, 0.5, 0.2004], ["Ru", "2h", 0.5, 0.5, 0.3996], ["Zn", "1b", 0, 0, 0.5]], "relaxed_in": "r²SCAN", "starting_structure": "a calculated one from the Alexandria database"}, "values": {"sites": {"Ti1": {"Vzz_1e21_V_per_m2": null}, "Ti2": {"Vzz_1e21_V_per_m2": 0.7, "asymmetry": 0.0, "isotope": "49Ti", "quadrupole_coupling_size_MHz": 4.17, "highest_NQR_line_MHz": 0.894}, "Ru1": {"Vzz_1e21_V_per_m2": null}, "Ru2": {"Vzz_1e21_V_per_m2": null}, "Ru3": {"Vzz_1e21_V_per_m2": -1.88, "asymmetry": 0.0, "isotope": "101Ru", "quadrupole_coupling_size_MHz": 20.9, "highest_NQR_line_MHz": 6.28}, "Zn": {"Vzz_1e21_V_per_m2": -0.78, "asymmetry": 0.0, "Vzz_axis": "along c (towards a neighbouring Ti)", "isotope": "67Zn", "quadrupole_coupling_size_MHz": 2.29, "highest_NQR_line_MHz": 0.686}}}, "ground_state": {"method": "r²SCAN", "program": "dft", "energy_above_hull_meV_per_atom": 2, "magnetic_order": "none"}, "notes_on_the_results": {"notes": ["In 10²¹ V/m², Vzz comes out as −0.07 (asymmetry 0.00) at Ti1, −0.01 (asymmetry 0.00) at Ru1 and +0.58 (asymmetry 0.00) at Ru2. That isn't given as a value, since it changes much with the k-points.", "At Zn, a coarser mesh of k-points changes the gradient by 6%.", "At Ti2 and Ru3, a coarser mesh of k-points may change the gradient by up to a quarter, or by 0.04 × 10²¹ V/m² where it is small."]}, "run_times": {"this_property": ["r²SCAN single point with electric field gradients (10 atoms, 2,888 k-points): 20 s on 16 vCPUs (AMD EPYC).", "r²SCAN single point with electric field gradients (10 atoms, 1,350 k-points): 37 s on 4 vCPUs (AMD EPYC).", "Together these used 7.8 vCPU-minutes."]}}